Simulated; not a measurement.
{"formula": "Zn", "space_group": "P6_3/mmc", "property": "sound speeds, the Debye temperature, and rough estimates of the thermal conductivity", "method": {"name": "Christoffel's equation for sound, starting from the crystal as relaxed in MS2", "program": "VASP 6.6.1", "run_in": "MS2", "by_quantity": ["Debye temperature, longitudinal speed of sound, transverse speed of sound: MS2, from the elastic constants"], "in_general": "The elastic constants, from strained cells in the ground state's own method, give the speeds and the Debye temperature. Cahill's model gives the conductivity of a glass, and Slack's formula a rough one for the crystal, with no scattering calculated and the anharmonicity guessed from Poisson's ratio. In our test on 51 measured crystals, with r²SCAN's elastic constants, Slack's was typically off by a factor of 2.6, either way. The ground state's own program gives the stresses. Our own scripts fit the elastic constants to them, and apply the published formulas."}, "values": {"longitudinal_sound_speed_of_a_polycrystal_in_km/s": 4.4, "shear_sound_speed_of_a_polycrystal_in_km/s": 2.47, "Debye_mean_of_the_sound_speeds_in_km/s": 2.65, "highest_sound_speed_in_any_direction_in_km/s": 5.32, "lowest_sound_speed_in_any_direction_in_km/s": 1.96, "acoustic_impedance_of_a_polycrystal_in_MRayl": 34.1, "Debye_temperature_from_the_elastic_constants_in_K": 327, "least_lattice_thermal_conductivity_at_300_K_by_Cahill's_model_in_W/(m_K)": 0.82, "lattice_thermal_conductivity_at_300_K_by_Slack's_formula_in_W/(m_K)": null}, "structure": {"cell": {"a": 2.582, "c": 4.857}, "sites": [["Zn", "2c", "1/3", "2/3", 0.25]], "relaxed_in": "MS2", "starting_structure": "a measured one from the Crystallography Open Database"}, "notes_on_the_results": {"notes": ["Sound, from the elastic constants by VASP's MS2: in a polycrystal 4.40 km/s lengthwise and 2.47 in shear, from a bulk modulus of 87.1 GPa, a shear modulus of 47.3 GPa and a density of 7.74 g/cm³. Its acoustic impedance is 34.1 MRayl.", "The three waves' speeds in km/s are 5.32, 3.21 and 2.25 along a; 3.14, 2.25 and 2.25 along c. Over all directions they range from 1.96 to 5.32.", "Debye temperature: 327 K, from a mean speed of 2.65 km/s, which is over the single crystal's directions and weights the slowest waves most.", "Cahill's model gives 0.82 W/(m K) at 300 K for the conductivity that its lattice would have as a glass, which is roughly the least that it could have.", "In MS2 it is a metal, whose electrons carry and scatter heat, so Slack's estimate is left out."]}, "run_times": {"this_calculation": ["The learned potential PET-OMat, finite-difference Hessian to precondition DFT's relaxation, 4 runs (2 atoms): 1 to 11 s each on 4 vCPUs (Intel Xeon), summing to 24 s.", "VASP, MS2 relaxation in a fixed cell for the elastic constants, 2 runs (2 atoms, 16,337 k-points, 1 step): 83 to 88 s each on 16 vCPUs.", "VASP, MS2 relaxation in a fixed cell for the elastic constants, 2 runs (2 atoms, 16,337 k-points, 4 steps): 11 min each on 32 vCPUs.", "Together these used 13 vCPU-hours."]}}